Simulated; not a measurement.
{"formula": "K2SnCl4·H2O", "space_group": "Pnma", "property": "effective masses", "method": {"name": "r²SCAN without spin–orbit coupling or phonons, as the bare bands' conductivity masses, averaged over each edge's carriers at 300 K", "program": "The DFT code and BoltzTraP2 26.3.1", "known_error": "We have no test on bands as narrow as its holes', whose masses depend strongly on the functional, and whose real carriers often hop as small polarons, while in our tests the electrons' masses of 12 semiconductors were 8% off HSE06's."}, "notes": ["A carrier's mass is the harmonic mean over directions.", "The distance to the next band is the least at one k-point, among the states within 0.1 eV of the edge.", "Spin–orbit coupling on its heavy atoms can change the masses markedly.", "Coordinates of k are in the reciprocal axes of the conventional cell.", "The remaining notes are on the crystal's structure and ground state.", "The gap in r²SCAN is typically 20 to 30% too narrow, by our tests."], "caution": "Some of these results are doubtful; see the notes after them.", "structure": {"cell": {"a": 11.996, "b": 9.142, "c": 8.309}, "sites": [["K", "8d", 0.1856, 0.0189, 0.1411], ["Sn", "4c", 0.012, 0.25, 0.4923], ["O", "4c", 0.0434, 0.25, 0.0568], ["H", "4c", 0.0482, 0.25, 0.9405], ["H", "4c", 0.4639, 0.25, 0.4201], ["Cl", "4c", 0.27, 0.25, 0.4088], ["Cl", "4c", 0.3068, 0.25, 0.9024], ["Cl", "8d", 0.0564, 0.0544, 0.7062]], "relaxed_in": "r²SCAN", "starting_structure": "a measured one from the Crystallography Open Database"}, "values": {"electron_mass_mₑ": 1.3, "electron_masses_by_direction_mₑ": {"along b": 0.6, "along a": 2.5, "along c": 3.3}, "electron_density_of_states_mass_mₑ": 2.8, "effective_density_of_conduction_states_at_300_K_per_cm3": 1.2e+20, "conduction_bottom_at": "near k = (0, 0, 0.25)", "distance_to_the_next_conduction_band_eV": 0.0, "hole_mass_mₑ": 4.9, "hole_masses_by_direction_mₑ": {"along b": 2.6, "along a": 7.3, "along c": 10}, "hole_density_of_states_mass_mₑ": 10, "effective_density_of_valence_states_at_300_K_per_cm3": 8.1e+20, "valence_top_at": "near k = (0.06, 0.39, 0.04)", "distance_to_the_next_valence_band_eV": 0.0}, "ground_state": {"method": "r²SCAN", "program": "dft", "energy_above_hull_meV_per_atom": 0, "magnetic_order": "none"}, "notes_on_the_results": {"notes": ["A check of the slopes at some points suggests that the interpolation makes the holes about 8% too heavy."]}, "run_times": {"this_property": ["r²SCAN single point with band energies, 7 runs (40 atoms, 18 k-points): from 10 s (bands at 2 k-points) to 1.9 min (bands at 320 k-points) on 16 vCPUs (AMD EPYC), summing to 7.8 min.", "BoltzTraP2, band interpolation and Boltzmann transport (40 atoms, 8 bands, 616 irreducible k-points): 11 s on 4 vCPUs (AMD EPYC).", "Together these used 2.1 vCPU-hours."]}}